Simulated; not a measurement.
{"formula": "SrGaGeH", "space_group": "P3m1", "property": "surface energy and band edges", "of": {"face": "(1 0 -1 0)", "terminations": ["GaH, with Ge at 1.22 Å beneath it as cut", "Sr, with Ge at 1.22 Å beneath it as cut"]}, "method": {"name": "r²SCAN on a slab, with HSE06 for the band edges that are marked so", "program": "dft", "known_error": "In our tests on ten faces, ionisation energies were on average 0.4 eV off in HSE06 and 0.8 in r²SCAN, and up to 1.1 and 1.7 too low (MgO), and seven faces' affinities 0.3 and 0.4 eV off on average, and up to 0.9 and 1.2; the surface energy is untested."}, "notes": ["The band edges are the crystal's own, and leave out the face's states in the gap, which either side may hold.", "The cut breaks 9.5 Sr–H (2.48 Å), 4.8 Ga–Ge (2.50 Å) and 4.8 Sr–Ge (3.27 Å) bonds per nm², besides 9.5 Sr–Ga (3.29 Å) contacts, for the two new faces together.", "The slab's two sides differ, so its energy and stress are their means, and any pair of numbers is in the order of the terminations.", "The slab is bare and stoichiometric. A learned potential (PET-OMat) chose its cut and starting positions, from which r²SCAN relaxed it, with its middle held. A reconstruction may have been missed."], "caution": "Some of these results are doubtful; see the notes after them.", "values": {"mean_surface_energy_J_per_m2": 0.86, "ionisation_energy_eV": [5.11, 2.17], "electron_affinity_eV": [4.26, 1.31], "ionisation_energy_hse06_eV": [5.21, 2.3], "electron_affinity_hse06_eV": [4.18, 1.27], "empty_surface_states_below_conduction_bottom_eV": 0.29, "mean_tensile_surface_stress_averaged_over_directions_N_per_m": 1.1, "outer_atoms_move_out_from_slab_middle_A": [{"Ga": 0.0, "H": 1.55}, {"Sr": -0.24}]}, "structure": {"cell": {"a": 4.212, "c": 4.993}, "sites": [["Sr", "1a", 0, 0, 0], ["Ga", "1b", "1/3", "2/3", 0.4447], ["Ge", "1c", "2/3", "1/3", 0.562], ["H", "1b", "1/3", "2/3", 0.0981]], "relaxed_in": "r²SCAN", "starting_structure": "a calculated one from the Materials Project", "slab": {"atoms": 24, "thickness_A": 21.9, "surface_cell": {"a": 4.21, "b": 4.99, "gamma": 90.0}}}, "ground_state": {"method": "r²SCAN", "program": "dft", "energy_above_hull_meV_per_atom": 0, "magnetic_order": "none"}, "notes_on_the_results": {"notes": ["Relaxing moves H atoms by up to 2.5 Å, so the values are of a face that has rearranged, and may no longer end as it was cut.", "The remaining notes are on the crystal's structure and ground state.", "At its size, the gap in r²SCAN is typically 20 to 40% too narrow, by our tests, and can be under half the real one."]}, "run_times": {"this_property": ["The learned potential PET-OMat, first guess at the structure, which DFT may not use (4 atoms): 10 s on 4 vCPUs (Intel Xeon).", "The learned potential PET-OMat, screening and relaxations of candidate slabs, 4 runs (at most 128 atoms): from 32 s (1 face) to 1.9 min (14 faces) on 16 vCPUs, summing to 4.0 min.", "r²SCAN single point, 8 runs: from 5 s (4 atoms, 7×7×7 k-mesh) to 13 min (28 atoms, 169 k-points, cell with vacuum) on 4 vCPUs, summing to 19 min.", "r²SCAN single point (20 atoms, 169 k-points, cell with vacuum): 4 s on one H100 GPU.", "r²SCAN single point, 7 runs: from 16 s (24 atoms, 42 k-points, cell with vacuum) to 2.7 min (56 atoms, 65 k-points, cell with vacuum) on 16 vCPUs (AMD EPYC), summing to 7.0 min.", "r²SCAN single point, 6 runs: from 16 s (16 atoms, 16 k-points, cell with vacuum) to 80 s (4 atoms, 2,574 k-points) on 4 vCPUs (AMD EPYC), summing to 3.4 min.", "r²SCAN relaxation in a fixed cell, 3 runs (cell with vacuum): from 18 s (16 atoms, 30 k-points, 5 steps) to 73 s (28 atoms, 81 k-points, 6 steps) on 16 vCPUs, summing to 2.1 min.", "r²SCAN single point with band energies (24 atoms, 42 k-points, bands at 33 k-points, cell with vacuum): 43 s on 16 vCPUs (AMD EPYC).", "r²SCAN single point with band energies (4 atoms, 243 k-points, bands at 1 k-point): 7 s on 4 vCPUs (AMD EPYC).", "HSE06 single point with band energies (4 atoms, 243 k-points, bands at 3 k-points): 9 s on 16 vCPUs (AMD EPYC).", "HSE06 single point, 2 runs (cell with vacuum): 38 s (16 atoms, 16 k-points) and 45 s (20 atoms, 25 k-points) on 16 vCPUs (AMD EPYC).", "r²SCAN relaxation in a fixed cell (20 atoms, 36 k-points, cell with vacuum, 5 steps): 50 s on 4 vCPUs (AMD EPYC 9R45).", "r²SCAN relaxation in a fixed cell (20 atoms, 81 k-points, cell with vacuum, 5 steps): 5 s on one H100 GPU.", "r²SCAN single point with band energies (4 atoms, 288 k-points, bands at 1 k-point): 5 s on 4 vCPUs (Intel Xeon 6975P-C).", "Together these used 5.6 vCPU-hours and 8 s of an H100.", "These runs were for 4 cuts of its faces together."]}}